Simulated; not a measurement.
{"formula": "Rb2UZrO6", "space_group": "Fm-3m", "property": "refractive index and optical absorption", "method": {"name": "r²SCAN by independent particles, moved to HSE06's gap, without excitons, local fields, phonons or spin–orbit coupling", "program": "dft", "known_error": "In our tests on 54 crystals with direct gaps over 1.2 eV, it missed the refractive index measured below the gap by 3% on average, while Abbe numbers were about a quarter too high, and absorption near the edge was often only half the measured."}, "notes": ["With an empty 5f shell, the real absorption can begin far under HSE06's gap. UO₃'s begins about 1 eV under it (Wei et al., Chem. Sci. 16, 6744, 2025), and uranyl salts absorb from 2.5 eV (Skrodzki et al., Sci. Rep. 8, 11629, 2018), though our HSE06 gives UO₂F₂ a gap of 5.0 eV. If p, d or f levels of uranium form a band edge, spin–orbit coupling mixes them, which can brighten a weak or forbidden transition, though not one that parity forbids. r²SCAN misplaces the f levels of uranium, so the transitions from or to them are unreliable.", "The onsets share the error of HSE06's gap. In our three tests on gaps that end in an empty f level, HSE06 without spin–orbit coupling lay 0 to 1.1 eV above the measured optical gap.", "The remaining notes are on the crystal's structure and ground state.", "Where empty 5f levels set the gap, that in r²SCAN can be far narrower than a hybrid functional's, and we haven't tested it against measurement.", "With spin–orbit coupling a gap in r²SCAN is usually too narrow, so it needn't be nearer the real one than the gap without."], "caution": "Some of these results are doubtful; see the notes after them.", "values": {"refractive_index_at_long_wavelengths": 2.06, "electronic_permittivity": 4.26, "refractive_index_at_589_nm": 2.13, "abbe_number": 23, "onset_of_direct_absorption_at_1_per_μm_eV": 4.33, "onset_above_band_gap_eV": 0.56, "onset_of_direct_absorption_at_10_per_μm_eV": 4.39, "direct_absorption_at_589_nm_per_μm": 0, "efficiency_of_an_ideal_solar_cell_0.5_μm_thick_by_direct_absorption_percent": 0.1}, "structure": {"cell": {"a": 8.45}, "sites": [["Rb", "8c", 0.25, 0.25, 0.25], ["U", "4a", 0, 0, 0], ["Zr", "4b", 0.5, 0.5, 0.5], ["O", "24e", 0.2486, 0, 0]], "relaxed_in": "r²SCAN", "starting_structure": "a calculated one from the Alexandria database"}, "ground_state": {"method": "r²SCAN", "program": "dft", "energy_above_hull_meV_per_atom": 30, "magnetic_order": "none"}, "notes_on_the_results": {"notes": ["Every transition is moved up by 1.52 eV, which makes the least direct gap 3.77 eV, as in HSE06. That is also its band gap.", "The transition across r²SCAN's least direct gap, at Γ, is forbidden or nearly so: its Kane energy 2|p|²/m is under 0.01 eV. The first transition at that point whose mean Kane energy is 1 eV or more lies 0.83 eV higher.", "Direct absorption that is under 1 per μm, but can still matter in a thick piece, begins at the least direct gap of 3.77 eV.", "Up to 11 eV, the mean ε₂, smoothed by 0.1 eV, has peaks of 4.2 at 4.6 eV, 4.7 at 6.1 eV, 6.2 at 7.2 eV and 5.7 at 7.9 eV.", "Spin–orbit coupling, which is left out, narrows the least direct gap by 0.25 eV, and may move the onsets by as much."]}, "run_times": {"this_property": ["HSE06 single point with band energies (10 atoms, 4×4×4 k-mesh, bands at 2 k-points): 40 s on 16 vCPUs (Intel Xeon).", "r²SCAN single point with independent-particle optics (10 atoms, 5×5×5 k-mesh, 90 bands, k·p interpolation between the k-points): 36 s on 4 vCPUs (Intel Xeon).", "r²SCAN single point with independent-particle optics (10 atoms, 5×5×5 k-mesh, 1 k-point for the optics, 33 empty bands): 9 s on 4 vCPUs (Intel Xeon).", "Together these used 14 vCPU-minutes."]}}